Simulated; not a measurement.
{"formula": "Pb2ZrTiO6", "space_group": "I4mm", "property": "surface energy and band edges", "of": {"face": "(2 1 1)", "terminations": ["O (out of 3 O), with Zr at 0.72 Å beneath it as cut", "Pb, with 2 O (out of 3 O) at 0.13 Å and Ti at 0.68 Å beneath it as cut"]}, "method": {"name": "r²SCAN on a slab", "program": "dft"}, "notes": ["The cut isn't flat, but goes round some atoms.", "The cut breaks 17.9 Pb–O (2.53 to 2.89 Å), 5.4 Ti–O (1.98 Å) and 3.6 Zr–O (2.09 to 2.43 Å) bonds per nm², for the two new faces together.", "The slab's two sides differ, so its energy and stress are their means, and any pair of numbers is in the order of the terminations.", "The slab is bare and stoichiometric. A learned potential (PET-OMat) chose its cut.", "The values leave out spin–orbit coupling.", "The remaining notes are on the crystal's structure and ground state.", "The gap in r²SCAN is typically 20 to 30% too narrow, by our tests."], "caution": "Some of these results are doubtful; see the notes after them.", "structure": {"cell": {"a": 5.679, "c": 8.428}, "sites": [["Pb", "4b", 0, 0.5, 0], ["Zr", "2a", 0, 0, 0.2235], ["Ti", "2a", 0, 0, 0.7208], ["O", "2a", 0, 0, 0.4527], ["O", "2a", 0, 0, 0.9351], ["O", "8c", 0.2427, 0.2427, 0.6829]], "relaxed_in": "r²SCAN", "starting_structure": "an ordered model of a disordered alloy, made by putting other elements into a structure from the Materials Project or the Crystallography Open Database and relaxing it with the learned potential PET-OMat", "slab": {"atoms": 80, "thickness_A": 19.5, "surface_cell": {"a": 5.82, "b": 9.92, "gamma": 104.5}}}, "values": {"mean_surface_energy_J_per_m2": null, "ionisation_energy_eV": null, "electron_affinity_eV": null}, "ground_state": {"method": "r²SCAN", "program": "dft", "energy_above_hull_meV_per_atom": 31, "magnetic_order": "none"}, "notes_on_the_results": {"notes": ["As cut, the slab has an electric field inside, from a polar cut or from charge that passes between its sides, and it wasn't relaxed. Another termination of this face needn't have one. Such a field tilts a slab's levels, and makes its energy depend on its thickness. So its figures are unreliable, and none is given as a value.", "The remaining notes are on the crystal's structure and ground state.", "Another structure of this formula, one from the Materials Project in space group P4mm, lies 10 meV per atom below the crystal."], "on_the_method": {"known_error": "None applies, since it gives no value."}}, "run_times": {"this_property": ["The learned potential PET-OMat, first guess at the structure, which DFT may not use (10 atoms): 10 s on 4 vCPUs (Intel Xeon).", "The learned potential PET-OMat, screening and relaxations of candidate slabs, 5 runs (at most 128 atoms): from 51 s (1 face) to 14 min (13 faces) on 16 vCPUs, summing to 22 min.", "r²SCAN single point, 16 runs: from 18 s (40 atoms, 12 k-points, cell with vacuum) to 12 min (160 atoms, 30 k-points, cell with vacuum) on 16 vCPUs (AMD EPYC), summing to 33 min.", "r²SCAN single point, 9 runs: from 10 s (10 atoms, 108 k-points) to 37 s (30 atoms, 16 k-points, cell with vacuum) on 4 vCPUs (AMD EPYC), summing to 2.9 min.", "r²SCAN relaxation in a fixed cell, 4 runs (cell with vacuum): from 20 s (30 atoms, 9 k-points, 8 steps) to 63 s (60 atoms, 6 k-points, 12 steps) on 16 vCPUs (AMD EPYC), summing to 2.3 min.", "r²SCAN single point with band energies, 2 runs (cell with vacuum): 43 s (50 atoms, 16 k-points, bands at 24 k-points) and 58 s (60 atoms, 12 k-points, bands at 22 k-points) on 16 vCPUs (AMD EPYC).", "r²SCAN single point with band energies (10 atoms, 75 k-points, bands at 1 k-point): 6 s on 4 vCPUs (AMD EPYC).", "HSE06 single point with band energies (10 atoms, 75 k-points, bands at 4 k-points): 24 s on 16 vCPUs (AMD EPYC).", "HSE06 single point, 2 runs (cell with vacuum): 3.6 min (30 atoms, 9 k-points) and 11 min (40 atoms, 6 k-points) on 16 vCPUs (AMD EPYC).", "Together these used 20 vCPU-hours.", "These runs were for 6 cuts of its faces together."]}}